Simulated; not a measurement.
{"formula": "SrGaSn3", "space_group": "C2/m", "property": "Mössbauer parameters", "of": {"nucleus": "119Sn"}, "method": {"name": "r²SCAN", "program": "dft", "known_error": "In our tests its isomer shifts missed 27 measured ones by 0.12 mm/s on average, and its splittings were typically a quarter off, and too large for tin(II)."}, "notes": ["The parameters are for atoms at rest. Velocities are for the γ ray of 23.87 keV. The splitting has the sign of eQVzz, for the excited level's tabulated quadrupole moment Q of −132 mb (Stone, IAEA, INDC(NDS)-0833, 2021). A site's number counts its element's sites in the structure's order.", "The isomer shift is against CaSnO₃ or SnO₂, from the density at the nucleus by a straight line that is fitted to the measured shifts of 27 sites. How well it ranks similar crystals hasn't been tested.", "Spin–orbit coupling is left out, which can move the gradients at and beside Sn. In our tests it moved some heavy elements' by next to nothing, and Bi's in Bi₂Se₃ by over half.", "Where the asymmetry is near 1, the signs and Vzz's axis say little.", "The remaining notes are on the crystal's structure and ground state.", "r²SCAN puts grey tin, the reference for Sn, about 0.1 eV per atom too far below white tin, the metal (against the real difference in Mehl et al., arXiv:2010.07168). So a metal's formation energy can be about 0.1 eV too high for each Sn atom, as our fit to measured intermetallics also finds, with a wide scatter. That changes its energy above the hull only where elemental Sn is a competing phase."], "structure": {"cell": {"a": 16.853, "b": 5.326, "c": 6.653, "beta": 110.91}, "sites": [["Sr", "4i", 0.1477, 0, 0.2744], ["Ga", "4i", 0.497, 0, 0.1903], ["Sn", "4i", 0.053, 0, 0.7303], ["Sn", "4i", 0.2378, 0, 0.8496], ["Sn", "4i", 0.3696, 0, 0.3932]], "relaxed_in": "r²SCAN", "starting_structure": "a calculated one from the Alexandria database"}, "values": {"sites": {"Sn1": {"isomer_shift_mm_per_s": 2.26, "quadrupole_splitting_mm_per_s": -0.83, "Vzz_1e21_V_per_m2": 9.79, "asymmetry": 0.41, "Vzz_axis": "along b"}, "Sn2": {"isomer_shift_mm_per_s": 2.53, "quadrupole_splitting_mm_per_s": 1.39, "Vzz_1e21_V_per_m2": -16.7, "asymmetry": 0.08, "Vzz_axis": "at 53° to its shortest bond (to Sn)"}, "Sn3": {"isomer_shift_mm_per_s": 2.45, "quadrupole_splitting_mm_per_s": 0.57, "Vzz_1e21_V_per_m2": -6.13, "asymmetry": 0.88, "Vzz_axis": "at 68° to its shortest bond (to Ga)"}}, "mean_isomer_shift_mm_per_s": 2.41}, "ground_state": {"method": "r²SCAN", "program": "dft", "energy_above_hull_meV_per_atom": 117, "magnetic_order": "none"}, "notes_on_the_results": {"notes": ["By Löwdin's projections, Sn1's valence shell holds 1.38 s and 2.55 p electrons, of which the p orbital along the axis of Vzz holds 0.77 electrons, and the two across it 0.89 each on average; Sn2's valence shell holds 1.53 s and 2.53 p electrons, of which the p orbital along the axis of Vzz holds 1.00 electrons, and the two across it 0.77 each on average; Sn3's valence shell holds 1.46 s and 2.46 p electrons, of which the p orbital along the axis of Vzz holds 0.87 electrons, and the two across it 0.79 each on average. These counts move charge from anions to cations, so they compare only between sites with like neighbours, and to about 0.03 electron. In our tests such counts followed large changes of a gradient, but not always those of about 10%. In a few test crystals an s electron was worth about +3.6 mm/s of shift, and a p electron −0.4."]}, "run_times": {"this_property": ["r²SCAN single point with electric field gradients, 2 runs (10 atoms): 38 s (768 k-points) and 57 s (1,536 k-points) on 16 vCPUs (Intel Xeon).", "r²SCAN single point (10 atoms, 320 k-points): 21 s on 16 vCPUs (Intel Xeon).", "Together these used 31 vCPU-minutes."]}}